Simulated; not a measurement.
{"formula": "C2H3Cl3", "space_group": "P2_1/c", "property": "band gap", "method": {"name": "HSE06, without phonons or spin–orbit coupling, but for the values that name the coupling", "program": "dft", "known_error": "In our tests on crystals of molecules or rare-gas atoms, HSE06's gap was 2 to 4.6 eV narrower than our G₀W₀'s and 3.8 narrower than one measured band gap, though 0.3 above one edge of absorption."}, "notes": ["Coordinates of k are in the reciprocal axes of the conventional cell."], "values": {"band_gap_eV": 6.6, "gap_type": "indirect", "valence_top_at": "zone-boundary point k = (0.5, 0, 0)", "conduction_bottom_at": "Γ", "least_direct_gap_eV": 6.66, "least_direct_gap_at": "Γ", "band_gap_with_spin_orbit_eV": 6.59}, "structure": {"cell": {"a": 5.082, "b": 8.354, "c": 11.279, "beta": 92.12}, "sites": [["C", "4e", 0.2263, 0.2438, 0.3094], ["C", "4e", 0.2649, 0.2444, 0.1775], ["H", "4e", 0.0515, 0.1766, 0.3316], ["H", "4e", 0.2136, 0.1336, 0.8415], ["H", "4e", 0.4394, 0.1901, 0.6528], ["Cl", "4e", 0.0126, 0.6554, 0.8906], ["Cl", "4e", 0.2909, 0.0478, 0.1184], ["Cl", "4e", 0.4973, 0.653, 0.114]], "relaxed_in": "r²SCAN+rVV10", "starting_structure": "a measured one from the Crystallography Open Database"}, "ground_state": {"method": "r²SCAN+rVV10", "program": "dft", "energy_above_hull_meV_per_atom": 145, "band_gap_eV": 5.45, "magnetic_order": "none"}, "notes_on_the_results": {"notes": ["The gap with spin–orbit coupling is HSE06's, less the 0.01 eV that the coupling takes from the gap in r²SCAN on this structure."]}, "run_times": {"this_property": ["HSE06 single point with band energies (32 atoms, 18 k-points, bands at 9 k-points): 29 s on 16 vCPUs (AMD EPYC).", "r²SCAN single point (32 atoms, 24 k-points): 10 s on 4 vCPUs (AMD EPYC).", "r²SCAN single point (32 atoms, 96 k-points): 11 s on 16 vCPUs (AMD EPYC).", "r²SCAN single point with band energies, 3 runs (32 atoms, 24 k-points): from 6 s (bands at 34 k-points) to 12 s (bands at 55 k-points) on 16 vCPUs (AMD EPYC), summing to 27 s.", "r²SCAN+SOC single point with band energies (32 atoms, 24 k-points, with a search for the band edges over many further k-points): 17 s on 16 vCPUs (AMD EPYC).", "Together these used 23 vCPU-minutes.", "Of these, the runs added for a study of the band edges with spin–orbit coupling (methods run: r²SCAN, r²SCAN+SOC) used 15 vCPU-minutes.", "A calculation may also rest on runs that weren't added for it."]}}